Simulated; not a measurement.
{"formula": "CaGa2GeO6", "space_group": "C2/c", "property": "band gap under pressure", "method": {"name": "r²SCAN, from cells of slightly less and more volume with the shape and atoms relaxed, at 0 K", "program": "dft", "known_error": "In our tests of r²SCAN on nine mostly stiff crystals without moments, the gap's dE/d ln V was on average 1.0 eV from the measured one and its dE/dP 7 meV per GPa, though a soft crystal's error per GPa can be many times that."}, "notes": ["The remaining notes are on the crystal's structure and ground state.", "The gap in r²SCAN is typically 20 to 30% too narrow, by our tests."], "caution": "Some of these results are doubtful; see the notes after them.", "structure": {"cell": {"a": 8.932, "b": 10.875, "c": 5.921, "beta": 115.54}, "sites": [["Ca", "4e", 0, 0.1043, 0.25], ["Ga", "8f", 0.132, 0.4216, 0.1642], ["Ge", "4e", 0, 0.8087, 0.25], ["O", "8f", 0.0987, 0.2581, 0.0459], ["O", "8f", 0.1221, 0.4402, 0.4727], ["O", "8f", 0.1279, 0.084, 0.6896]], "relaxed_in": "r²SCAN", "starting_structure": "a calculated one from the Alexandria database"}, "values": {"gap_slope_with_pressure_meV_per_GPa": 48.7, "gap_slope_with_log_volume_eV": -5.04, "least_direct_gap_slope_with_log_volume_eV": -5.0, "hydrostatic_bulk_modulus_GPa": 103}, "ground_state": {"method": "r²SCAN", "program": "dft", "energy_above_hull_meV_per_atom": 91, "band_gap_eV": 3.43, "magnetic_order": "none"}, "notes_on_the_results": {"notes": ["With 2% less and more volume (steps of 0.02 in ln V), and the shape and atoms relaxed, the pressure changes by +2.13 and −2.01 GPa, which is a bulk modulus of 103 GPa. Each 1% of volume changes a by 0.26%, b by 0.43% and c by 0.25%, and the angles too.", "The r²SCAN gap changes by +99 meV when squeezed and by −102 meV when stretched, so dE/d ln V is −5.04 eV and dE/dP is 48.7 meV per GPa.", "The least direct gap changes by +98 meV when squeezed and by −102 meV when stretched, so its dE/d ln V is −5.00 eV and its dE/dP is 48.3 meV per GPa.", "Its elastic constants didn't settle whether the structure is mechanically stable, and these results are for it with its symmetry kept."]}, "run_times": {"this_property": ["r²SCAN relaxation in a fixed cell, 9 runs (20 atoms, 175 k-points): from 9 s (1 step) to 34 s (4 steps) on 16 vCPUs (AMD EPYC), summing to 3.4 min.", "r²SCAN single point with band energies, 3 runs (20 atoms, 36 k-points, bands at 45 k-points): 8 to 13 s each on 16 vCPUs, summing to 30 s.", "Together these used 62 vCPU-minutes."]}}